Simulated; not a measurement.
{"formula": "Pd2AgB", "space_group": "R3m", "property": "plasma frequency and Fermi velocity", "method": {"name": "r²SCAN", "program": "The DFT code and BoltzTraP2 26.3.1", "known_error": "In our tests on 28 metals, its plasma frequencies missed the measured ones by 13% in the median and were mostly too high, most of all in the magnets Fe and FeSn, at 1.7 and 2.6 times the measured."}, "notes": ["BoltzTraP2 interpolated the bands from 1008 irreducible k-points. The sums over the Fermi surface are at 300 K, without spin–orbit coupling. The plasma frequency is Drude's, unscreened. All electrons are taken to have one mean free path λ, which isn't calculated. Correlations that make electrons heavier are left out."], "values": {"plasma_frequency_eV": 5.66, "rms_fermi_velocity_1e5_m_per_s": 8.86, "resistivity_times_mean_free_path_1e-16_ohm_m2": 14.2, "lowest_plasma_frequency_eV": 5.11, "highest_plasma_frequency_eV": 6.63, "resistivity_times_mean_free_path_along_best_axis_1e-16_ohm_m2": 12.0, "resistivity_times_mean_free_path_along_worst_axis_1e-16_ohm_m2": 15.6}, "structure": {"cell": {"a": 3.102, "c": 20.273}, "sites": [["Pd", "3a", 0, 0, 0], ["Pd", "3a", 0, 0, 0.2214], ["Ag", "3a", 0, 0, 0.4443], ["B", "3a", 0, 0, 0.6109]], "relaxed_in": "r²SCAN", "starting_structure": "a calculated one from the Alexandria database"}, "ground_state": {"method": "r²SCAN", "program": "dft", "energy_above_hull_meV_per_atom": 64, "magnetic_order": "none"}, "notes_on_the_results": {"notes": ["The plasma frequency is 5.11 eV in the ab plane and 6.63 along c, with a root mean square of 5.66. On their own k-mesh, these sums have 0.22 states per eV and atom at the Fermi level.", "The resistivity times λ is 15.6 × 10⁻¹⁶ Ω m² in the ab plane and 12.0 along c, with a harmonic mean of 14.2."]}, "run_times": {"this_property": ["r²SCAN single point with band energies, 4 runs (4 atoms, 800 k-points): from 9 s (bands at 144 k-points) to 19 s (bands at 320 k-points) on 4 vCPUs (AMD EPYC), summing to 58 s.", "r²SCAN single point with band energies (4 atoms, 800 k-points, bands at 1,008 k-points): 11 s on 16 vCPUs (AMD EPYC).", "BoltzTraP2, band interpolation and Boltzmann transport, 3 runs (4 atoms, 3 bands): from 8 s (144 irreducible k-points) to 10 s (1,008 irreducible k-points) on 4 vCPUs, summing to 26 s.", "Together these used 8.5 vCPU-minutes."]}}